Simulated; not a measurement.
{"formula": "Ag2Au", "space_group": "C2/m", "property": "Mössbauer parameters", "of": {"nucleus": "197Au"}, "method": {"name": "r²SCAN", "program": "dft", "known_error": "Those of linear gold(I) were 11 to 38% too small, and those of square-planar gold(III) up to 1.9 mm/s off, most of all where the measured one is near zero."}, "notes": ["Spin–orbit coupling is left out, which can move the gradients at and beside Au. In our tests it moved some heavy elements' by next to nothing, and Bi's in Bi₂Se₃ by over half.", "Where the asymmetry is near 1, the signs and Vzz's axis say little."], "values": {"sites": {"Au": {"isomer_shift_mm_per_s": null, "quadrupole_splitting_mm_per_s": 0.66, "Vzz_1e21_V_per_m2": 5.61, "asymmetry": 0.85, "Vzz_axis": "at 90° to its shortest bond (to Au)"}}}, "structure": {"cell": {"a": 10.831, "b": 2.881, "c": 6.95, "beta": 105.74}, "sites": [["Ag", "4i", 0.0274, 0, 0.3063], ["Ag", "4i", 0.363, 0, 0.9742], ["Au", "4i", 0.3041, 0, 0.357]], "relaxed_in": "r²SCAN", "starting_structure": "a calculated one from the Alexandria database"}, "ground_state": {"method": "r²SCAN", "program": "dft", "energy_above_hull_meV_per_atom": 19, "magnetic_order": "none"}, "notes_on_the_results": {"notes": ["The parameters are for atoms at rest. Velocities are for the γ ray of 77.3 keV. The splitting has the sign of eQVzz, for the ground level's tabulated quadrupole moment Q of +547 mb (Stone, IAEA, INDC(NDS)-0833, 2021).", "At Au the isomer shift comes out as +0.76 mm/s.", "By Löwdin's projections in the DFT code, Au's d orbitals hold 9.80 electrons, and dxy + dx²−y² − (dxz + dyz)/2 − dz² is −0.01, with z along the axis of Vzz. These counts move charge from anions to cations, so they compare only between sites with like neighbours, and to about 0.03 electron. A positive imbalance makes Vzz more positive, but uneven p orbitals, which aren't counted, often outweigh it.", "The isomer shift is against a source in Pt, from the density at the nucleus by a straight line that is fitted to the measured shifts of 12 sites. It misses those by nearly a fifth of their range, so the shift isn't given as a value.", "The remaining notes are on the crystal's structure and ground state.", "Another structure of this formula, one from Alexandria in space group Immm, lies 18 meV per atom below the crystal."]}, "run_times": {"this_property": ["r²SCAN single point with electric field gradients (6 atoms, 3,840 k-points): 96 s on 16 vCPUs (Intel Xeon).", "r²SCAN single point with electric field gradients on a coarser k-mesh as a check (6 atoms, 2,100 k-points): 57 s on 4 vCPUs (Intel Xeon).", "r²SCAN single point (6 atoms, 972 k-points): 89 s on 4 vCPUs (Intel Xeon).", "Together these used 35 vCPU-minutes."]}}